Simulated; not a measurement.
{"formula": "BaZnAs2O7", "space_group": "P2_1/c", "property": "Seebeck coefficient against doping and temperature", "of": {"carriers": "electrons"}, "method": {"name": "Boltzmann equation at a constant relaxation time, on HSE06's bands with spin–orbit coupling, as our own script fitted them to its levels and r²SCAN's", "program": "The DFT code and BoltzTraP2 26.3.1", "known_error": "In our only tests with gaps over 1 eV in r²SCAN, on three oxides and TiCoSb, whose gaps reach 2.2 eV, it fell short of all 14 measured coefficients, typically by a third. Our checks add no k-points between the lines that a note describes, so a value can occasionally be off by several times what they show, above all where many bands cross near an edge, as in a supercell."}, "notes": ["Each mass is that of one parabolic band with as many electrons and the same conductivity or Seebeck coefficient.", "The values without an axis are for grains of all orientations side by side. In so low a symmetry the axes are the conductivity's principal ones, which are found anew at each doping and temperature.", "While one sign of carrier conducts, the coefficient depends on how the relaxation time changes with energy, and not on its length. The second set of values has scattering in proportion to the density of states, which in doped crystals missed measurements by more, nearly always falling short, and sometimes had the wrong sign.", "The highest power factor is sought among the dopings of 10¹⁷ to 10²¹ per cm³ that give the coefficient the carriers' own sign, and leave the Fermi level within 0.5 eV of the gap.", "Doping only moves the Fermi level in the static crystal's bands, which is crude at 10²¹ per cm³. Phonon drag and polarons are left out, and whether the crystal can be so doped or so heated isn't calculated.", "The remaining notes are on the crystal's structure and ground state.", "The gap in r²SCAN is typically 20 to 30% too narrow, by our tests."], "caution": "Some of these results are doubtful; see the notes after them.", "structure": {"cell": {"a": 5.644, "b": 8.556, "c": 14.504, "beta": 112.8}, "sites": [["Ba", "4e", 0.0019, 0.1529, 0.2855], ["Zn", "4e", 0.282, 0.1488, 0.6129], ["As", "4e", 0.3418, 0.6857, 0.0133], ["As", "4e", 0.4066, 0.5333, 0.6574], ["O", "4e", 0.0913, 0.6637, 0.9038], ["O", "4e", 0.1595, 0.5607, 0.6902], ["O", "4e", 0.307, 0.5913, 0.1093], ["O", "4e", 0.3239, 0.1211, 0.7639], ["O", "4e", 0.3276, 0.6133, 0.5375], ["O", "4e", 0.3642, 0.1515, 0.4854], ["O", "4e", 0.4821, 0.1536, 0.1486]], "relaxed_in": "r²SCAN", "starting_structure": "a measured one from the Crystallography Open Database"}, "values": {"net_doping_per_cm3": [1e+18, 1e+19, 1e+20, 1e+21], "seebeck_coefficient_microvolt_per_K": {"300 K": [-388, -198, -61, null], "600 K": [-478, -283, -113, null], "900 K": [-532, -335, -154, null]}, "seebeck_coefficient_with_scattering_by_density_of_states_microvolt_per_K": {"300 K": [-344, -158, -38, null], "600 K": [-430, -236, -76, null], "900 K": [-481, -285, -110, null]}, "seebeck_coefficient_by_axis_microvolt_per_K": {"best conducting": {"300 K": [-388, -198, -61, null], "600 K": [-478, -283, -114, null], "900 K": [-532, -335, -154, null]}, "second": {"300 K": [-388, -198, -61, null], "600 K": [-478, -283, -113, null], "900 K": [-532, -336, -155, null]}, "third": {"300 K": [-388, -198, -61, null], "600 K": [-477, -282, -113, null], "900 K": [-531, -334, -153, null]}}, "conductivity_over_relaxation_time_1e18_per_ohm_m_s": {"300 K": [0.063, 0.63, 5.9, null], "600 K": [0.061, 0.61, 5.8, null], "900 K": [0.059, 0.59, 5.7, null]}, "conductivity_over_relaxation_time_by_axis_1e18_per_ohm_m_s": {"best conducting": {"300 K": [0.065, 0.65, 6.2, null], "600 K": [0.064, 0.63, 6.1, null], "900 K": [0.061, 0.61, 5.9, null]}, "second": {"300 K": [0.065, 0.64, 6.1, null], "600 K": [0.063, 0.62, 6.0, null], "900 K": [0.061, 0.6, 5.8, null]}, "third": {"300 K": [0.059, 0.59, 5.5, null], "600 K": [0.057, 0.57, 5.4, null], "900 K": [0.055, 0.55, 5.3, null]}}, "fermi_level_above_the_conduction_band_bottom_eV": {"300 K": [-0.05, 0.02, 0.17, null], "600 K": [-0.16, -0.03, 0.16, null], "900 K": [-0.29, -0.1, 0.13, null]}, "conductivity_mass_in_electron_masses": {"300 K": [0.45, 0.45, 0.47, null], "600 K": [0.46, 0.46, 0.48, null], "900 K": [0.48, 0.48, 0.5, null]}, "seebeck_mass_in_electron_masses": {"300 K": [0.44, 0.44, 0.45, null], "600 K": [0.44, 0.44, 0.45, null], "900 K": [0.45, 0.45, 0.46, null]}, "highest_power_factor_over_relaxation_time_1e10_W_per_m_K2_s": {"300 K": 2.7, "600 K": 7.6, "900 K": 14}, "doping_at_that_power_factor_per_cm3": {"300 K": 2e+19, "600 K": 7e+19, "900 K": 1e+20}, "seebeck_coefficient_at_that_power_factor_microvolt_per_K": {"300 K": -135, "600 K": -134, "900 K": -134}, "gap_of_these_bands_eV": 5.13}, "ground_state": {"method": "r²SCAN", "program": "dft", "energy_above_hull_meV_per_atom": 0, "magnetic_order": "none"}, "notes_on_the_results": {"notes": ["The bands are r²SCAN's, corrected by a fit to HSE06's own levels at 34 k-points. Near the edges the fit misses a point that is left out of it by about 3 meV, on average.", "The bands have a gap of 5.13 eV, against a gap of 3.81 eV in r²SCAN with spin–orbit coupling.", "The sums count the calculated bands' states within 1.2 eV of the band edges, with BoltzTraP2's limit on the Fermi function's argument (fd._FD_XMAX) set to 60. For the second set, our script finds the mean squared velocity at each energy in bins of 0.005 meV, on up to eight randomly shifted k-meshes.", "BoltzTraP2 interpolated the bands from 495 k-points that symmetry leaves distinct, and misses further points near the edges by about 1 meV. The crystal's lattice planes lie up to 13.4 Å apart, so each k-point near a band edge was put on a line of 16 across the zone, at right angles to those planes. As a check, the sums were repeated with lines of half as many, and with a Fourier series that is smoother from one line to the next, each time with other random shifts. That changes the given tables of Seebeck coefficients and conductivities by 2% or less, with a coefficient's size taken as at least 86 μV/K and at most 500.", "A null Seebeck coefficient at one doping is where the Fermi level would lie over 0.5 eV beyond the gap, which wasn't calculated."]}, "run_times": {"this_property": ["r²SCAN+SOC single point with band energies, 6 runs (44 atoms, 16 k-points): from 42 s (bands at 4 k-points) to 2.2 min (bands at 32 k-points) on 16 vCPUs (Intel Xeon), summing to 9.6 min.", "Gaussian-process model of a hybrid's correction to the bands, 3 runs: 2 to 3 s each on 4 vCPUs (Intel Xeon), summing to 8 s.", "HSE06+SOC single point with band energies, 5 runs (44 atoms, 6 k-points, bands at 6 k-points, light settings): 4.2 to 5.8 min each on 32 vCPUs (Intel Xeon), summing to 26 min.", "r²SCAN+SOC single point with band energies, 9 runs (44 atoms, 16 k-points): from 1.9 min to 4.5 min (both of those: bands at 44 k-points) on 16 vCPUs (Intel Xeon), summing to 24 min.", "BoltzTraP2, band interpolation and Boltzmann transport, 3 runs (44 atoms): from 33 s (33 bands, 251 irreducible k-points) to 54 s (34 bands, 495 irreducible k-points) on 4 vCPUs (AMD EPYC), summing to 2.1 min.", "Together these used 23 vCPU-hours."]}}